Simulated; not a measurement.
{"formula": "Mg8Mn3O11", "space_group": "R-3m", "property": "band gap", "method": {"name": "HSE06, without phonons or spin–orbit coupling", "program": "dft", "known_error": "We have no test on such salts of divalent manganese, and in our tests on ten ionic halides without moments, to which it gave 4 to 6 eV, HSE06 was 1.1 to 2.6 eV narrower than the measured band gap."}, "notes": ["Whether the gap is direct is judged in the zone of the magnetic cell, which is twice as large as the crystal's primitive cell and folds its bands.", "Excitations within a partly filled d shell can absorb light far below this gap.", "The remaining notes are on the crystal's structure and ground state.", "A non-collinear magnetic order, of which none was calculated, may be lower.", "r²SCAN+U can choose the wrong magnetic order, or give one to a crystal that really has none."], "values": {"band_gap_eV": 4.12, "gap_type": "direct", "least_direct_gap_eV": 4.12, "sizes_of_the_largest_moments_within_atomic_spheres_μB": {"Mn": 4.25}}, "structure": {"cell": {"a": 3.013, "c": 81.915}, "sites": [["Mg", "6c", 0, 0, 0.1814], ["Mg", "6c", 0, 0, 0.2728], ["Mg", "6c", 0, 0, 0.3643], ["Mg", "6c", 0, 0, 0.4557], ["Mn", "3a", 0, 0, 0], ["Mn", "6c", 0, 0, 0.0914], ["O", "3b", 0, 0, 0.5], ["O", "6c", 0, 0, 0.0457], ["O", "6c", 0, 0, 0.1372], ["O", "6c", 0, 0, 0.2254], ["O", "6c", 0, 0, 0.3168], ["O", "6c", 0, 0, 0.4083]], "relaxed_in": "r²SCAN+U (U = 1.7 eV on Mn)", "starting_structure": "a calculated one from the Materials Project"}, "ground_state": {"method": "r²SCAN+U", "program": "dft", "energy_above_hull_meV_per_atom": 14, "band_gap_eV": 3.27, "magnetic_order": "antiferromagnetic"}, "run_times": {"this_property": ["HSE06 single point with band energies (44 atoms, 36 k-points, bands at 4 k-points, spin-polarised): 71 s on 32 vCPUs (AMD EPYC)."]}}